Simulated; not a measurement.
{"property": "core-level binding energies and their shifts (XPS)", "surface": "bare C54-TiSi₂(001)", "species": "NH3 (ammonia), adsorbed whole. Its N is bonded to 1 Ti of the surface.", "structure_from": "r²SCAN+rVV10 in our DFT code relaxed it, after a search with a learned potential. It's the lowest structure found in which the adsorbate stays whole, and its reactions, which may lead lower, weren't searched for. In that functional it lies at -1.36 eV from the clean slab and the free adsorbate.", "series": ["Core levels after adsorption of the hydrides of C, N, O and F on bare C54-TiSi₂(001), changing the element", "Core levels after adsorption of the hydrides of group 15 on bare C54-TiSi₂(001), changing the element", "Core levels after adsorption of ammonia and the methylamines on bare C54-TiSi₂(001), changing the number of methyl groups", "Core levels after adsorption of ammonia and the primary amines, RNH2, on bare C54-TiSi₂(001), changing the group R", "Core levels after adsorption of NHx on bare C54-TiSi₂(001), changing the number of H", "Core levels after adsorption of NH3 on bare silicides and aluminides, changing the compound"], "slab": "The slab was cut from the bulk crystal, with 4 atomic layers. The lowest 2 are held at the bulk's places. Here its cell has 32 Ti, 64 Si, N and 3 H in all, on 1.57 nm², which makes 0.64 of the added species per nm². This four-layer slab takes a slight (2×1) distortion, which is calculated and not a measured one. The clean face is metastable, as a rearranged form of a slab of 96 atoms lies about 1.1 eV lower in r²SCAN+rVV10.", "definition": "A binding energy is the energy that takes one electron out of that atom's core shell, with the other electrons relaxed and the nuclei held, as in the main line of an X-ray photoelectron spectrum (XPS). It counts from the Fermi level. For a shift from a gas, the clean face's work function is added. A shift is this line less the other, so that a positive one is a higher binding energy. Its initial-state part is the change in the depth of the shell's Kohn–Sham level without a hole, and its final-state part is the rest, which is negative where the hole is better screened. Satellites, multiplets and vibrations are left out.", "method": "Plane-wave PAW DFT in VASP 6.6.1, in r²SCAN, RPBE and PBEsol, all on that one structure, with a cutoff of 450 eV, real-space projectors, Gaussian smearing of 0.15 eV, a Γ-centred 3×3 mesh, and the Coulomb kernel cut off across the vacuum. The PAW files are Ti_sv, Si_GW, N_GW and H. Each energy is the difference of two self-consistent total energies, with and without the hole (ΔSCF). The hole is spherical and has no spin, and the rest of the core is frozen. The runs have no spin. The electron goes to the Fermi level. Our own classical correction, for a charge and its mirror image with the calculated dipole, takes out the repulsion of the hole's periodic images. Charges are Bader's, from critic2, and count the hole's own. They're only a rough guide to a shift, since a hole makes its atom's basin swell, and the border between two atoms of one element moves easily. So a species' gain of Bader electrons overstates what the hole draws from the slab, most of all where its atom is bonded to the surface. A bond here is a distance within about 0.4 Å of the sum of two covalent radii.", "scale": "The calculation gives only differences, so each functional is made to match one measured line of each element, which no shift depends on: N 1s at 405.52 eV in NH3 gas (as given by Jana and Herbert, 2023); Ti 2p3/2 at 453.8 eV from the Fermi level in titanium (as given by the X-Ray Data Booklet); Si 2p3/2 at 107.1 eV in SiH4 gas (our estimate from the 107.3 eV that Ozaki et al., 2016 give for Si 2p, which we take for the doublet's centre).", "known_errors": "Our lab check was on faces of metals, clean and with atoms or small molecules. r²SCAN missed 19 measured shifts of the substrate's own top atoms by 0.07 eV on average, or 20% of their mean size (RPBE by 0.06 eV and PBEsol by 0.06 eV), and by 0.1 at most, and had the right sign in 15 of the 15 of 0.2 eV or more. It missed 34 binding energies by 0.20 eV on average, or 0.05% (RPBE by 0.26 eV and PBEsol by 0.27 eV), and by 0.7 at most. In a change of those from one species or surface to another it missed by 0.29 eV, or 23% of the changes' mean size. That met our own marks. It had no case like this one, with such a species on this sort of substrate, so these values' errors may be larger. The scale of Ti is set in a metallic crystal, and carries over to other materials less well. On such scales r²SCAN's binding energies of gases were off from measurements by -0.1 to +0.1 eV for Sn, -1.2 to -0.3 eV for Ti, -1.1 to -0.3 eV for Cr, +0.3 to +0.4 eV for Fe and +0.2 to +0.9 eV for Co (at most 0.3%), and no other element was tested. A distance between such a line and another element's has that error too, and shifts between like compounds should be surer. On the molecules by which we chose the PAW files, r²SCAN's shifts differed on average from those of all-electron PySCF, whose whole core relaxes, by 0.04 eV for N (1%; 8 molecules; 0.02 eV in the final-state part alone), 0.09 eV for Ti (3%; 3 molecules; 0.10 eV in the final-state part alone) and 0.18 eV for Si (7%; 6 molecules; 0.11 eV in the final-state part alone). In tests on Al, Cu or Ru, a line moved by 0.02 eV on average and 0.07 at most with the holes twice as far apart, at the same coverage (6 holes, in PBEsol); by 0.01 eV on average and 0.02 at most with a finer k-mesh (6 holes, in PBEsol); by 0.04 eV on average and 0.14 at most with a cutoff of 600 eV and exact projectors (6 holes, in r²SCAN). At the top of a tall species the holes' distance moved one by 0.11 eV. No thicker slab of a metal was tested. No shift of a surface species from a free molecule was checked against measurements, and such a one also has the error of the face's vacuum level. The lines are for this coverage, and include the field of the species in the other cells. In three PBEsol tests outside metals, a quarter of the coverage moved a line by 0.14 to 0.37 eV, or 14 to 27% of the species' change to the vacuum level. A line also depends on its structure: bonds 0.02 Å shorter moved one molecule's Hf 4f by 0.22 eV.", "substrate": {"about": "Its own lines are of a hole in a supercell of 108 atoms of the bulk crystal, at the slab's calculated lattice. The scales' crystals have lattices of their own, so even a pure metal's line can differ a little from the one that sets its scale.", "binding_energy_eV": {"Ti 2p3/2": {"r²SCAN": 453.35, "RPBE": 453.39, "PBEsol": 453.36}, "Si 2p3/2": {"r²SCAN": 98.97, "RPBE": 99.08, "PBEsol": 99.16}}, "clean_face's_work_function_eV": {"r²SCAN": 3.76, "RPBE": 3.66, "PBEsol": 3.84}, "work_function_with_the_species_in_r²SCAN_eV": 3.27}, "lines": [{"line": "N 1s", "atom": "N1", "which_is": "N in NH3, bonded to 3 H, and to Ti of the surface", "atoms_like_it_with_itself": 1, "bond_lengths_ang": {"H": [1.01, 1.01, 1.02], "surface Ti": [2.24]}, "height_over_the_clean_face's_outermost_heavy_atom_ang": 2.3, "binding_energy_eV": {"r²SCAN": 400.78, "RPBE": 400.63, "PBEsol": 400.62}, "shifts": [{"from": "free NH3's N bonded to 3 H", "eV": {"r²SCAN": -0.97, "RPBE": -1.23, "PBEsol": -1.06}, "initial-state_part_in_r²SCAN_eV": 2.19, "final-state_part_in_r²SCAN_eV": -3.16}], "in_r²SCAN": {"bader_charge_without_and_with_the_hole_e": [-1.31, -1.46], "species'_gain_of_bader_electrons_with_the_hole": 0.56, "correction_for_the_hole's_images_already_included_eV": 0.0}}, {"line": "Ti 2p3/2", "atom": "Ti2", "which_is": "surface Ti bonded to 8 Si, and to N of the species", "atoms_like_it_with_itself": 1, "bond_lengths_ang": {"Si": "2.57 to 2.92", "species N": [2.24]}, "height_over_the_clean_face's_outermost_heavy_atom_ang": 0.0, "binding_energy_eV": {"r²SCAN": 454.01, "RPBE": 453.99, "PBEsol": 453.96}, "shifts": [{"from": "the substrate's own line", "eV": {"r²SCAN": 0.66, "RPBE": 0.6, "PBEsol": 0.6}, "initial-state_part_in_r²SCAN_eV": 0.99, "final-state_part_in_r²SCAN_eV": -0.33}], "in_r²SCAN": {"bader_charge_without_and_with_the_hole_e": [1.33, 0.93], "correction_for_the_hole's_images_already_included_eV": 0.0}}], "agreement_of_the_functionals": {"shifts_whose_sign_they_agree_on": 2, "shifts_whose_sign_they_disagree_on": 0, "their_mean_span": "0.16 eV, or 19% of the shifts' mean size"}, "clean_face's_top_atoms'_binding_energies_in_r²SCAN_eV": ["Ti bonded to 8 Si, 0.1 Å deep: 453.74", "Ti bonded to 10 Si, 2.2 Å deep: 453.35", "Ti bonded to 10 Si, 2.1 Å deep: 453.68"], "structure": {"about": "In Å, with z along the outward normal. The atoms with lines are numbered, and the rest of the species and the slab's nearest atoms follow.", "cell_ang": [[12.547, 0.0, 0.0], [-1.763, 12.492, 0.0], [0.0, 0.0, 20.0]], "atoms": ["N1 0.00 0.00 0.00", "Ti2 0.12 -0.01 -2.24", "H 0.88 -0.33 0.39", "H -0.75 -0.58 0.36", "H -0.15 0.95 0.33", "Si -0.31 1.29 -4.42", "Si 0.95 -2.48 -2.35", "Si 0.63 -1.31 -4.46", "Si 2.03 1.93 -2.28", "Si 2.91 -0.45 -2.29", "Si -2.61 0.67 -2.36", "Si -0.76 2.70 -2.26", "Si -1.58 -2.38 -2.35", "Ti -2.07 -0.84 -4.39", "Ti 2.42 0.72 -4.49"]}, "run_times": ["the ground state of a slab in VASP, in PBEsol and then RPBE and then r²SCAN (100 atoms): 3,139 s on 16 vCPUs (AMD EPYC).", "a core hole of a slab in VASP, in PBEsol and then RPBE and then r²SCAN, 2 runs (100 atoms): 1,996 to 3,311 s each on 16 vCPUs (AMD EPYC)."]}